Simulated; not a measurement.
{"formula": "RbNaOsO4", "space_group": "I-4", "property": "Bader charges", "method": {"name": "r²SCAN, with Bader's analysis of the density", "program": "our DFT code", "known_error": "In our tests on over 100 crystals, our DFT code's and VASP's mean charges of an element differed by 0.01 e in the median, and by about 0.3 e at most, in perchlorates, where our DFT code's match a calculation with all the electrons."}, "notes": ["A Bader charge is not an oxidation state: in a salt it's usually smaller, and in an alloy it also counts how the atoms share the space.", "Our own script averages the atoms' charges, and gives any maximum of the density on a bond between two like atoms of a non-metal or metalloid to those atoms.", "The values leave out spin–orbit coupling.", "The remaining notes are on the crystal's structure and ground state.", "The gap in r²SCAN is typically 20 to 30% too narrow, by our tests."], "values": {"mean_charges_e": {"Rb": 0.88, "Na": 0.9, "Os": 2.22, "O": -1.0}, "mean_basin_volumes_Å3": {"Rb": 26.8, "Na": 9.6, "Os": 18.3, "O": 19.3}}, "structure": {"cell": {"a": 6.183, "c": 7.692}, "sites": [["Rb", "2a", 0, 0, 0], ["Na", "2b", 0, 0, 0.5], ["Os", "2c", 0, 0.5, 0.25], ["O", "8g", 0.1391, 0.2661, 0.3232]], "relaxed_in": "r²SCAN", "starting_structure": "a calculated one from the Alexandria database"}, "ground_state": {"method": "r²SCAN", "program": "our DFT code", "energy_above_hull_meV_per_atom": 95, "magnetic_order": "none"}, "notes_on_the_results": {"notes": ["The basins leave out 10% of the cell, where the density is under 0.001 electrons per bohr³."]}, "run_times": {"this_property": ["Our DFT code, r²SCAN single point with Bader charges (7 atoms, 288 k-points): 13 s on 4 vCPUs (Intel Xeon)."]}}